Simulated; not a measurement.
{"formula": "Cu2CdSiTe4", "space_group": "I-42m", "property": "point defect", "of": {"defect": "Eu on Cd's site"}, "method": {"name": "r²SCAN+rVV10 supercell at one k-point, searched from several starting structures in PBEsol, corrected for its size, and set against HSE06's band edges", "program": "VASP 6.6.1, with our DFT code for the band edges and the permittivity, and pydefect 0.10.1 for the correction", "known_error": "Levels of a 4f shell weren't checked against measurement, but in r²SCAN Eu's lay 1.1 and 2.9 eV nearer the valence band, in two crystals, than an empirical model of spectra puts them; formation energies were 0.5 eV off for Schottky and Frenkel pairs, nearly all in halides, and a like calculation of neutral oxygen vacancies was 0.8 eV off."}, "notes": ["Charges from +1 to −1 were calculated, in a supercell of 48 atoms whose images lie 11.3 Å apart. There, at one mean-value k-point, away from Γ, VASP relaxed nine defect structures with PBEsol, and then, with r²SCAN+rVV10, the best at each charge that the defect held. A relaxation stops, often at its first step in the second functional, once it is predicted to gain under 4 meV more in the first or 8 meV in the second, and that gain is counted. One that runs out of steps may have up to 50 meV left. The size correction (after Kumagai and Oba) uses a static permittivity of 12.4 to 12.6 by axis.", "Where Eu has a partly filled d or f shell, its levels are less sure, since r²SCAN misplaces such a shell. Spin–orbit coupling is left out, though it is strong in the f shell of Eu.", "The remaining notes are on the crystal's structure and ground state.", "r²SCAN+rVV10 puts Cu's and Ag's filled d levels too high, so such a compound's gap is typically 0.6 to 1.1 eV too narrow, and can close.", "With spin–orbit coupling a gap in r²SCAN+rVV10 is usually too narrow, so it needn't be nearer the real one than the gap without."], "structure": {"cell": {"a": 6.116, "c": 11.785}, "sites": [["Cu", "4d", 0, 0.5, 0.25], ["Cd", "2a", 0, 0, 0], ["Si", "2b", 0, 0, 0.5], ["Te", "8i", 0.2299, 0.2299, 0.3652]], "relaxed_in": "r²SCAN+rVV10", "starting_structure": "a calculated one from the Materials Project"}, "values": {"host_band_gap_eV": 1.29, "stable_charges": [0], "transition_levels": [], "formation_energy_with_fermi_level_at_valence_band_top_eV": {"+1": 1.37, "0": 1.26, "-1": 2.9}, "formation_energy_with_fermi_level_in_mid_gap_eV": 1.26, "growth_for_these_energies": {"favours_the_defect": "most", "chemical_potentials_from_elements_at_0_K_eV": {"Eu": -3.8, "Cd": -0.89}, "in_equilibrium_with": ["the phases into which the crystal would decompose, in its place", "solid Cu₄Si from our own calculations", "solid Si₂Te₃ from our own calculations", "solid Cu₃SiTe₄ from Alexandria", "solid EuTe from the Materials Project"]}, "unpaired_electrons": {"0": 7}}, "ground_state": {"method": "r²SCAN+rVV10", "program": "our DFT code", "energy_above_hull_meV_per_atom": 8, "magnetic_order": "none"}, "notes_on_the_results": {"notes": ["Aligned by the mean electrostatic potential, HSE06's valence-band top lies 0.43 eV below r²SCAN+rVV10's, and its conduction-band bottom 0.12 eV above r²SCAN+rVV10's, whose gap is 0.75 eV with the supercell's settings. These values leave out spin–orbit coupling, which narrows the ground state's gap by 0.17 eV. Unless it is said below, a deep level stays put while those edges move, so its depth changes by that edge's shift.", "The defect is neutral at every Fermi level, with no level in the gap. No positive state was found to be stable in the gap (though the crossing (+1/0) lies only 0.11 eV inside the valence band). No negative state was found to be stable in the gap (though the crossing (0/−1) lies only 0.35 eV inside the conduction band).", "At a charge of 0, with seven unpaired electrons and 99% of the atoms' spin on one Eu, it has 4 Te at 3.02 to 3.22 Å and 3 Cu at 3.64 to 3.67 Å, where Cd had 4 Te at 2.83 Å, and lies 1.0 Å off the site.", "These energies put the crystal 8 meV per atom above its competing phases of other formulas, which is within the functional's error, so it is taken as level with them, which narrows the chemical potentials' range or fixes them.", "At a charge of +1 and −1, where it isn't stable, the last carriers may be the band's own, which only so small a cell holds near the defect. Each charge's spin was set by Hund's rule. Only the nearest neighbours are listed, so longer bonds may be left out."]}, "run_times": {"this_property": ["Our DFT code, r²SCAN single point, 2 runs (8 atoms): 11 s (75 k-points) and 17 s (200 k-points) on 4 vCPUs (Intel Xeon).", "Our DFT code, r²SCAN single point with band energies, 3 runs (8 atoms, 5×5×5 k-mesh): from 7 s (bands at 4 k-points) to 17 s (bands at 70 k-points) on 4 vCPUs (AMD EPYC), summing to 32 s.", "Our DFT code, HSE06 single point with band energies (8 atoms, 75 k-points, bands at 3 k-points): 75 s on 16 vCPUs (Intel Xeon).", "Our DFT code, r²SCAN DFPT Γ-point phonons, permittivity and Born charges with their ground state (8 atoms, 200 k-points, further k-points of its own for the field's response): 4.3 min on 4 vCPUs (Intel Xeon 6975P-C).", "pydefect, finite-size charge corrections, 9 runs: 2 to 3 s each on 4 vCPUs (AMD EPYC), summing to 21 s.", "Its runs, timed or not, include those on the perfect crystal, and any on an element, but not those behind its hull of competing phases."]}}